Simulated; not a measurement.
{"formula": "LaPtO3", "space_group": "Pbcm", "property": "surface energy and band edges", "of": {"face": "(0 1 0)", "termination": "LaO2, with Pt at 1.16 Å beneath it as cut"}, "method": {"name": "r²SCAN on a slab, with HSE06 for the band edges that are marked so", "program": "dft", "known_error": "Magnets with a gap are untested, and on ten faces of other crystals ionisation energies were on average 0.8 eV too low in r²SCAN and 0.4 eV off in HSE06, and up to 1.7 and 1.1 too low."}, "notes": ["The slab was started in the crystal's magnetic order, and no other was tried at the face.", "The band edges given are the crystal's own.", "The surface stress is rough: in our test on one face of a metal, it went from 0.8 to 1.9 N/m with the mesh and the thickness.", "The moments are sizes, for each element's outermost atoms, however deep those lie. Each is within a sphere whose radius is about 0.4 of its atom's shortest bond, so a change in that bond at the face changes the value by that alone.", "The cut breaks 17.5 La–O (2.50 Å) bonds per nm², for the two new faces together.", "The slab's atoms weren't shaken in DFT, so any distortion that orders the orbitals at the face may have been missed. In our tests with a U on six faces whose ions have a choice of orbitals, shaking lowered two surface energies, by 12 and 23%.", "The slab is bare and stoichiometric. A learned potential (PET-OMat) chose its cut and starting positions, from which r²SCAN relaxed it, with its middle held. A reconstruction may have been missed.", "The remaining notes are on the crystal's structure and ground state.", "With spin–orbit coupling a gap in r²SCAN is usually too narrow, so it needn't be nearer the real one than the gap without.", "r²SCAN can choose the wrong magnetic order, or give one to a crystal that really has none."], "caution": "Some of these results are doubtful; see the notes after them.", "values": {"surface_energy_J_per_m2": 0.91, "ionisation_energy_eV": 4.94, "electron_affinity_eV": 4.76, "ionisation_energy_hse06_eV": 5.89, "electron_affinity_hse06_eV": 4.88, "work_function_eV": 4.83, "gap_at_face_eV": 0.0, "tensile_surface_stress_averaged_over_directions_N_per_m": 1.5, "outer_atoms_move_out_from_slab_middle_A": {"La": -0.33, "O": 0.02}, "moment_within_spheres_of_topmost_atoms_μB": {"Pt": 0.41}, "their_moment_within_spheres_in_the_crystal_μB": {"Pt": 0.4}}, "structure": {"cell": {"a": 4.054, "b": 13.08, "c": 5.649}, "sites": [["La", "4d", 0.2364, 0.0814, 0.25], ["Pt", "4d", 0.4324, 0.8314, 0.25], ["O", "4c", 0.3603, 0.25, 0], ["O", "8e", 0.2441, 0.5791, 0.5085]], "relaxed_in": "r²SCAN", "starting_structure": "a calculated one from the Alexandria database", "slab": {"atoms": 40, "thickness_A": 26.2, "surface_cell": {"a": 4.05, "b": 5.65, "gamma": 90.0}}}, "ground_state": {"method": "r²SCAN", "program": "dft", "energy_above_hull_meV_per_atom": 54, "magnetic_order": "antiferromagnetic"}, "notes_on_the_results": {"notes": ["The slab has no gap. That may be because its faces have states of their own, but also because its d or f electrons have filled other orbitals than in the crystal, so all its values are doubtful.", "HSE06 was run on a mesh that is coarse for a slab with no gap, so its band edges are less sure.", "The values leave out spin–orbit coupling, which takes the crystal's gap from 0.17 to 0.00 eV, and can move both band edges. If it inverts the bands, the real face may have states that cross the gap.", "The remaining notes are on the crystal's structure and ground state.", "Without a U, the gap in r²SCAN of a compound with moments on an open d shell can be several times too narrow.", "The moments vanish in a run with spin–orbit coupling, so the magnetic order that is given may exist only without it."]}, "run_times": {"this_property": ["The learned potential PET-OMat, first guess at the structure, which DFT may not use (20 atoms): 13 s on 4 vCPUs (AMD EPYC).", "The learned potential PET-OMat, screening and relaxations of candidate slabs, 3 runs (at most 96 atoms): from 54 s (1 face) to 8.3 min (13 faces) on 16 vCPUs (AMD EPYC), summing to 11 min.", "r²SCAN relaxation in a fixed cell, 9 runs (spin-polarised, cell with vacuum): from 51 s (20 atoms, 63 k-points, 3 steps) to 7.6 min (100 atoms, 21 k-points, 5 steps) on 16 vCPUs (Intel Xeon), summing to 29 min.", "r²SCAN single point, 11 runs (spin-polarised): from 47 s (60 atoms, 8 k-points, cell with vacuum) to 21 min (100 atoms, 40 k-points, cell with vacuum) on 16 vCPUs, summing to 52 min.", "r²SCAN single point (20 atoms, 20 k-points, spin-polarised, cell with vacuum): 41 s on 4 vCPUs (Intel Xeon).", "HSE06 single point with band energies (20 atoms, 30 k-points, bands at 6 k-points, spin-polarised): 92 s on 16 vCPUs (AMD EPYC).", "r²SCAN single point with band energies (20 atoms, 30 k-points, bands at 1 k-point, spin-polarised): 26 s on 4 vCPUs (Intel Xeon).", "r²SCAN single point with band energies, 2 runs (spin-polarised): 10 s (20 atoms, 72 k-points, bands at 1 k-point) and 19 min (100 atoms, 40 k-points, bands at 18 k-points, cell with vacuum) on 16 vCPUs.", "HSE06 single point (60 atoms, 8 k-points, spin-polarised, cell with vacuum): 28 min on 32 vCPUs (Intel Xeon).", "HSE06 single point, 2 runs (spin-polarised, cell with vacuum): 2.3 min (20 atoms, 20 k-points) and 26 min (60 atoms, 8 k-points) on 16 vCPUs.", "Together these used 52 vCPU-hours.", "These runs were for 3 cuts of its faces together."]}}